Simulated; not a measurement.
{"formula": "Cs3Rb2PuO6", "space_group": "C2/m", "property": "electric field gradients and quadrupole couplings", "method": {"name": "r²SCAN+U (U = 1 eV on Pu)", "program": "dft", "known_error": "In our tests on 74 crystals, none a known magnet or with a U, 83 quadrupole couplings lay typically 10% from the measured ones, but small ones can be far off, and in four salts with nearly degenerate d orbitals Fe's Mössbauer splittings were mostly 1.6 to 3 times too large."}, "notes": ["The gradients are for atoms at rest. Vzz is the tensor's principal value of largest size. A coupling is the size of eQVzz/h, for the isotope's tabulated quadrupole moment Q (Stone, IAEA, INDC(NDS)-0833, 2021). A site's number counts its element's sites in the structure's order.", "Spin–orbit coupling is left out, which can move the gradients at and beside Pu. In our tests it moved some heavy elements' by next to nothing, and Bi's in Bi₂Se₃ by over half.", "The gradients are those of the magnetic state, whose order, uneven filling of the orbitals or slight distortion can give a site a gradient or an asymmetry that the structure's symmetry forbids. Where it makes a site's atoms differ, the largest is given. An NQR line leaves out the hyperfine field of that order, which would split it.", "The remaining notes are on the crystal's structure and ground state.", "With spin–orbit coupling a gap in r²SCAN+U is usually too narrow, so it needn't be nearer the real one than the gap without.", "r²SCAN+U can choose the wrong magnetic order, or give one to a crystal that really has none."], "caution": "The crystal's structure or ground state is in some doubt; see the notes after the results.", "values": {"sites": {"Cs1": {"Vzz_1e21_V_per_m2": -28.7, "asymmetry": 0.18, "isotope": "133Cs", "quadrupole_coupling_size_MHz": 2.38, "highest_NQR_line_MHz": 0.509}, "Cs2": {"Vzz_1e21_V_per_m2": -17.0, "asymmetry": 0.42, "isotope": "133Cs", "quadrupole_coupling_size_MHz": 1.41, "highest_NQR_line_MHz": 0.297}, "Rb": {"Vzz_1e21_V_per_m2": 9.75, "asymmetry": 0.11, "Vzz_axis": "at 67° to its shortest bond (to O)", "isotope": "87Rb", "quadrupole_coupling_size_MHz": 31.5, "highest_NQR_line_MHz": 15.8}, "Pu": {"Vzz_1e21_V_per_m2": null}, "O1": {"Vzz_1e21_V_per_m2": 5.27, "asymmetry": 0.02, "isotope": "17O", "quadrupole_coupling_size_MHz": 3.26, "highest_NQR_line_MHz": 0.979}, "O2": {"Vzz_1e21_V_per_m2": 5.42, "asymmetry": 0.04, "isotope": "17O", "quadrupole_coupling_size_MHz": 3.36, "highest_NQR_line_MHz": 1.01}}}, "structure": {"cell": {"a": 6.858, "b": 11.823, "c": 6.868, "beta": 108.78}, "sites": [["Cs", "2a", 0, 0, 0], ["Cs", "4g", 0, 0.3293, 0], ["Rb", "4h", 0, 0.166, 0.5], ["Pu", "2d", 0, 0.5, 0.5], ["O", "4i", 0.3222, 0, 0.6875], ["O", "8j", 0.1802, 0.3798, 0.6782]], "relaxed_in": "r²SCAN+U (U = 1 eV on Pu)", "starting_structure": "a calculated one from the Alexandria database"}, "ground_state": {"method": "r²SCAN+U", "program": "dft", "energy_above_hull_meV_per_atom": 0, "magnetic_order": "ferromagnetic", "kind_of_order_is_decided_in_this_method": false}, "notes_on_the_results": {"notes": ["In 10²¹ V/m², Vzz comes out as −6.33 (asymmetry 0.38) at Pu. That isn't given as a value, since the f shell may be partly filled, and this calculation can't be relied on for which of its orbitals are filled.", "The remaining notes are on the crystal's structure and ground state.", "The ground state's moments on plutonium are the spins alone, without the orbital moments that spin–orbit coupling brings. The real moments on plutonium, and their order, may be quite different, or they may vanish.", "The magnetic order is undecided, since the lowest states are too close to rank with confidence.", "The electrons with a U may settle in several states, and this is the lowest that a search found in this cell."]}, "run_times": {"this_property": ["r²SCAN+U single point with electric field gradients (12 atoms, 180 k-points, spin-polarised): 12 s on 16 vCPUs (AMD EPYC)."]}}